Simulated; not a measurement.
{"formula": "NaAlSi2O6", "space_group": "C2/c", "property": "relaxed structure and formation energy", "method": {"name": "r²SCAN", "program": "dft", "known_error": "On oxides and halides in our tests, it missed measured formation enthalpies by 0.07 eV per atom and volumes by 1% on average. Its competing phases and elements may have used one too. Put on one zero, their energies agreed within 0.13 meV per atom in nine of ten, but about one magnetic run in fifty ended in another state."}, "notes": ["A learned potential took the relaxation's first steps, and DFT finished it. No distortion of lower symmetry was looked for, except any that an order of spins or orbitals brings, so the crystal may be unstable against one.", "The hull is built from a list of measured and predicted phases of these elements, in the same method. Most of those were relaxed by a learned potential and then loosely by DFT, which in a few left the potential's cell as it was.", "A label such as O1 counts that element's sites, in the structure's order.", "The formation energy is relative to bcc Na, fcc Al, diamond Si and O₂ molecules.", "The gap in r²SCAN is typically 20 to 30% too narrow, by our tests."], "caution": "Some of these results are doubtful; see the notes after them.", "values": {"formation_energy_eV_per_atom": -3.007, "energy_above_hull_meV_per_atom": 0, "cohesive_energy_eV_per_atom": 6.11, "band_gap_eV": 6.35, "gap_is_direct": true, "least_direct_gap_eV": 6.35, "density_g_per_cm3": 3.34, "volume_Å3_per_atom": 10.06, "magnetic_order": "none", "dimensions_of_bonding": 3, "is_polar": false, "nearest_neighbours_Å": {"Si–O": 1.59, "Al–O": 1.85, "Na–O": 2.36}, "neighbours": {"Na": "8 O (6 at 2.36 to 2.41 and 2 at 2.74 Å)", "Al": "6 O (2 at 1.85, 2 at 1.94 and 2 at 1.99 Å) [AlO₆ octahedron, angles 78 to 97°]", "Si": "4 O (1 at 1.59, 1 at 1.63 and 2 at 1.64 Å) [SiO₄ tetrahedron, angles 106 to 119°]", "O1": "1 Si at 1.64 Å, 2 Al at 1.94 and 1.99 Å and 1 Na at 2.36 Å", "O2": "1 Si at 1.59 Å, 1 Al at 1.85 Å (Si–O–Al 147°) and 1 Na at 2.41 Å", "O3": "2 Si at 1.63 and 1.64 Å (139° apart) and 2 Na at 2.37 and 2.74 Å"}, "shortest_distances_of_other_pairs_Å": {"Na–Si": 2.98, "Si–Si": 3.07, "Al–Al": 3.07, "Al–Si": 3.1, "Na–Al": 3.16}, "lowest_mixture_of_other_formulas": [{"formula": "NaAlSi3O8", "space_group": "P-1", "share_of_atoms": 0.65, "formation_energy_eV_per_atom": -3.014, "structure_is_from": "the Materials Project"}, {"formula": "NaAlSiO4", "space_group": "Pca2_1", "share_of_atoms": 0.35, "formation_energy_eV_per_atom": -2.976, "structure_is_from": "the Materials Project"}], "energy_above_that_mixture_meV_per_atom": -6}, "measured": ["Measured at 259 K: a = 9.423 Å, b = 8.564 Å, c = 5.223 Å and β = 107.57° (Knight and Price, The Canadian Mineralogist, 2008; COD 9013379). The relaxed volume is 0.1% larger. In the measured cell, the relaxed fractional coordinates put every atom within 0.01 Å of its measured place.", "The measured enthalpy of formation is −3.14 eV per atom, at 298 K, taken here to be of the form with space group C2/c (assessed by Robie and Hemingway, U.S. Geological Survey Bulletin 2131, 1995).", "The measured bulk modulus is 134 GPa, at room temperature, by x-ray diffraction under pressure, on a single crystal (Nestola et al., 2006).", "The measured isotropic shear modulus is 85 GPa, at room temperature, from sound velocities, on a single crystal (quoted by Hao et al., American Mineralogist, 2019).", "The measured longitudinal speed of sound is 8.77 km/s, at room temperature, from the elastic constants, on a single crystal (quoted by Hao et al., American Mineralogist, 2019).", "The measured transverse speed of sound is 5.05 km/s, at room temperature, from the elastic constants, on a single crystal (quoted by Hao et al., American Mineralogist, 2019).", "The measured Debye temperature is 768 K, from the elastic constants, on a single crystal (assessed by Robie, USGS Open-File Report 88-663, 1988).", "The measured heat capacity is 15.99 J/(K·mol of atoms), at 298 K (assessed by Robie and Hemingway, U.S. Geological Survey Bulletin 2131, 1995).", "The measured standard entropy is 13.35 J/(K·mol of atoms), at 298 K (assessed by Robie and Hemingway, U.S. Geological Survey Bulletin 2131, 1995).", "The measured mean linear thermal expansion is 8.23 × 10⁻⁶/K, from 297 to 1,273 K, by x-ray diffraction, on a single crystal (quoted by Pandolfo et al., Physics and Chemistry of Minerals, 2015).", "A measured enthalpy of formation is usually for about 298 K, and from the elements in their standard states. It includes zero-point motion and the heat that the compound and its elements take up from 0 K, which a calculated formation energy leaves out.", "Measured: density 3.341 g/cm³ (jadeite, C-centered clinopyroxene, from unit cell).", "Measured: density 3.4 g/cm³ (jadeite, relative density of natural mineral).", "Measured: density 3.315 g/cm³ (jadeite, 293 K).", "Measured: formation enthalpy -3030.9 kJ/mol (jadeite, 298 K).", "Measured: formation enthalpy -3032.8 kJ/mol (jadeite, 298 K).", "Measured: formation enthalpy -3027.8 kJ/mol (jadeite, 298.15 K).", "Measured: volume 10.04 Å³/atom (222 K, diffraction).", "Measured: volume 10.05 Å³/atom (259 K, diffraction).", "Measured: volume 10.02 Å³/atom (55 K, diffraction)."], "structure": {"cell": {"a": 9.431, "b": 8.562, "c": 5.228, "beta": 107.63}, "sites": [["Na", "4e", 0, 0.1995, 0.25], ["Al", "4e", 0, 0.5936, 0.25], ["Si", "8f", 0.2093, 0.0936, 0.7716], ["O", "8f", 0.1092, 0.4237, 0.1284], ["O", "8f", 0.1385, 0.2635, 0.7055], ["O", "8f", 0.1463, 0.0075, 0.9935]], "relaxed_in": "r²SCAN", "before_relaxation": {"source": "a measured one from the Crystallography Open Database", "space_group": "C2/c", "cell": {"a": 9.423, "b": 8.564, "c": 5.223, "beta": 107.57}, "sites": [["Na", "4e", 0, 0.1989, 0.25], ["Al", "4e", 0, 0.5936, 0.25], ["Si", "8f", 0.2091, 0.0933, 0.7724], ["O", "8f", 0.1092, 0.4241, 0.1281], ["O", "8f", 0.1392, 0.2631, 0.707], ["O", "8f", 0.1463, 0.0075, 0.9939]]}}, "notes_on_the_results": {"notes": ["Through its 8 O, Na shares edges with 2 Na, 3 Al and 4 Si, and corners with 4 Si. Through its 6 O, Al shares edges with 3 Na and 2 Al, and corners with 6 Si. Through its 4 O, Si shares edges with 2 Na, and corners with 2 Na, 3 Al and 2 Si (Si–O–Si 139°).", "Learned potentials relaxed some other structures of this formula and put them higher, and DFT didn't calculate them, so one may still be lower.", "The relaxed crystal is itself among the listed phases, one from the Materials Project, and the Materials Project or the COD lists a sample in its space group.", "No moments survive from a start with parallel spins.", "The band gap is direct, at Γ."]}, "run_times": {"relaxation_and_ground_state": ["r²SCAN single point (20 atoms, 48 k-points, spin-polarised): 10 s on 4 vCPUs (AMD EPYC).", "r²SCAN single point (20 atoms, 196 k-points): 16 s on 16 vCPUs (Intel Xeon).", "r²SCAN relaxation (20 atoms, 48 k-points, 4 steps): 6 s on 16 vCPUs (AMD EPYC).", "r²SCAN single point with band energies (20 atoms, 48 k-points, bands at 105 k-points): 8 s on 16 vCPUs (Intel Xeon).", "r²SCAN single point with band energies (20 atoms, 48 k-points, bands at 5 k-points): 6 s on 4 vCPUs (AMD EPYC).", "Together these used 9.1 vCPU-minutes."]}}